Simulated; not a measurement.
{"formula": "Pd6In2B", "space_group": "P4/mmm", "property": "relaxed structure and formation energy", "method": {"name": "r²SCAN", "program": "dft", "known_error": "On alloys and other crystals with few anions or none in our tests, it missed measured formation enthalpies by 0.05 eV per atom and volumes by 1.5% on average. Its competing phases and elements may have used any of our builds. Put on one zero, their energies agreed within 0.13 meV per atom in nine of ten, but about one magnetic run in fifty ended in another state."}, "notes": ["A learned potential took the relaxation's first steps, and DFT finished it. No distortion of lower symmetry was looked for, except any that an order of spins or orbitals brings, so the crystal may be unstable against one.", "The hull is built from a list of measured and predicted phases of these elements, in the same method. Most of those were relaxed by a learned potential and then loosely by DFT, which in a few left the potential's cell as it was.", "In our tests the cohesive energies of 22 transition metals missed by 0.4 eV per atom on average, and a compound carries its elements' errors in proportion.", "The states at the Fermi level are averaged over about 0.1 eV.", "A label such as Pd1 counts that element's sites, in the structure's order."], "values": {"formation_energy_eV_per_atom": -0.469, "energy_above_hull_meV_per_atom": 61, "cohesive_energy_eV_per_atom": 4.42, "band_gap_eV": 0.0, "states_at_fermi_level_per_eV_per_atom": 0.38, "unenhanced_sommerfeld_coefficient_mJ_per_K2_per_mol_of_atoms": 0.89, "density_g_per_cm3": 10.61, "volume_Å3_per_atom": 15.29, "magnetic_order": "none", "dimensions_of_bonding": 3, "is_polar": false, "nearest_neighbours_Å": {"Pd–B": 2.02, "Pd–In": 2.8}, "neighbours": {"Pd1": "4 In at 2.80 Å and 8 Pd (4 at 2.82 and 4 at 2.97 Å) [cuboctahedron]", "Pd2": "2 B at 2.10 Å (180° apart), 8 Pd (4 at 2.92 and 4 at 2.97 Å) and 4 In at 2.94 Å", "Pd3": "1 B at 2.02 Å, 8 Pd (4 at 2.82 and 4 at 2.92 Å) and 4 In at 2.97 Å", "In": "12 Pd (4 at 2.80, 4 at 2.94 and 4 at 2.97 Å) [cuboctahedron]", "B": "6 Pd (2 at 2.02 and 4 at 2.10 Å) [BPd₆ octahedron]"}, "shortest_distances_of_other_pairs_Å": {"In–In": 3.7}, "lowest_mixture_of_other_formulas": [{"formula": "Pd2In", "space_group": "Pnma", "share_of_atoms": 0.667, "formation_energy_eV_per_atom": -0.566, "structure_is_from": "the Materials Project"}, {"formula": "Pd2B", "space_group": "Pnnm", "share_of_atoms": 0.333, "formation_energy_eV_per_atom": -0.277, "structure_is_from": "the Materials Project"}], "energy_above_that_mixture_meV_per_atom": 1}, "structure": {"cell": {"a": 4.198, "c": 7.809}, "sites": [["Pd", "2e", 0, 0.5, 0.5], ["Pd", "2f", 0, 0.5, 0], ["Pd", "2g", 0, 0, 0.2593], ["In", "2h", 0.5, 0.5, 0.2633], ["B", "1a", 0, 0, 0]], "relaxed_in": "r²SCAN", "before_relaxation": {"source": "a calculated one, made by putting other elements into a structure from the Materials Project or the Crystallography Open Database and relaxing it with the learned potential PET-OMat", "space_group": "P4/mmm", "cell": {"a": 4.243, "c": 7.845}, "sites": [["Pd", "2e", 0, 0.5, 0.5], ["Pd", "2f", 0, 0.5, 0], ["Pd", "2g", 0, 0, 0.2597], ["In", "2h", 0.5, 0.5, 0.2624], ["B", "1a", 0, 0, 0]]}}, "notes_on_the_results": {"notes": ["The formation energy is relative to fcc Pd (ferromagnetic in r²SCAN, unlike the real metal; the moments lower that metal by about 10 meV per Pd atom), tetragonal In and α-rhombohedral B.", "The crystal lies 61 meV per atom above another structure of this formula, one from Alexandria in space group Fm-3m. That structure has a formation energy of −0.529 eV per atom and 15.1 Å³ per atom, and is listed with 9 atoms in its primitive cell. On its own mesh of k-points, that structure's gap is zero in r²SCAN.", "No lower state came from starting with parallel spins."]}, "run_times": {"relaxation_and_ground_state": ["The learned potential PET-MAD, first guess at the structure, which DFT may not use (9 atoms): 14 s on 4 vCPUs (AMD EPYC).", "r²SCAN single point, 5 runs (9 atoms): from 9 s (64 k-points, spin-polarised) to 21 s (648 k-points) on 4 vCPUs (AMD EPYC), summing to 66 s.", "r²SCAN relaxation (9 atoms, 294 k-points, 6 steps): 18 s on 4 vCPUs (AMD EPYC).", "r²SCAN relaxation (9 atoms, 648 k-points, 5 steps): 13 s on 16 vCPUs (AMD EPYC).", "r²SCAN single point with band energies (9 atoms, 384 k-points, bands at 165 k-points): 10 s on 16 vCPUs (AMD EPYC).", "Together these used 13 vCPU-minutes."]}}